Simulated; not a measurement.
{"material": "A free film of tetragonal (P4₂/nmc) Hf0.5Zr0.5O2 with (100) faces, 8 layers of cations thick, at its crystal's own lattice, with 3 × (HF taken up) on each face of the cell", "series": ["A free film of tetragonal (P4₂/nmc) Hf0.5Zr0.5O2 with (100) faces, 8 layers of cations thick, at its crystal's own lattice, with both faces ended alike. What changes is the ending.", "A free film of a compound in the phase tetragonal (P4₂/nmc) with (100) faces, 8 layers of cations thick, at its crystal's own lattice, with 3 × (HF taken up) on each face of the cell. What changes is the compound.", "A free film of Hf0.5Zr0.5O2 with faces that come from the fluorite cube's {110}, 8 layers of cations thick, at its crystal's own lattice, with 3 × (HF taken up) on each face of the cell. What changes is the phase and its face.", "A free film of tetragonal (P4₂/nmc) Hf0.5Zr0.5O2 with (100) faces, 8 layers of cations thick, at its crystal's own lattice, with n × (HF taken up) on each face of the cell. What changes is the number n."], "method": "Plane-wave PAW DFT in VASP 6.6.1, with static nuclei and a 600 eV cutoff, on a neutral periodic film of Zr8Hf8O32F6H6 with 14 Å of vacuum and a dipole correction. It was cut from the crystal's r²SCAN+rVV10 structure (indexed on a cell of 3.580, 3.580 and 5.181 Å at 90.0°, 90.0° and 90.0°), with a face of 5.181 × 7.160 Å at 90.0°. Hf and Zr fill alternate planes, which cross the film. Energies are on a 2×1 k-mesh that is shifted off Γ. Levels are on a 2×2 one with Γ, which can miss a band's edge, and so are HSE06's energies, as differences from r²SCAN+rVV10's. One-shot HSE06 is HSE06's energy and levels on r²SCAN+rVV10's orbitals, without self-consistency. There is no vibrational energy, substrate or electrode. The learned potential PET-MAD, with an electrostatic term of ours, relaxed 942 arrangements of a face on 2 cuts of the crystal, with the inside held, and then 79 whole films. It also relaxed 13 starts made from the forms that like films take at another thickness or strain, in a smaller cell or in a like compound, or from its own with Hf and Zr exchanged. With steps from PET-MAD, r²SCAN+rVV10 relaxed 10 structures, and this is the lowest that keeps the phase. The others ended +0.07, +0.11, +0.11, +0.18, +0.21, +0.34, -0.46, -0.51 and -0.51 eV from it. No larger cell was searched, and no other phase unless this film or a like one fell into it. Every atom was free, with no symmetry. The other functionals' values are single points on that structure and on its crystal's. By our own marks, a film keeps its phase if at most a twentieth of its middle layers' bonds break, as few are new, and as vectors they lie within 0.3 Å of the crystal's on average, and keep 40% of the differences between their lengths. A bond that moves by over 1.2 Å counts as broken.", "known_errors": ["We have no measured energy for this sort of ending.", "The crystals' ionisation energies in HSE06, one-shot or self-consistent, against 9 from photoemission on oxides and GaN: 7% off on average (our mark is 10%), and 3 are too large in size; the changes between them are 71% off (mark 50%), and 24 of 27 go the right way. This missed our marks.", "A search with twice the effort, from another seed, found a lower form, by over 0.02 J/m², in 3 of 34 films with an ending or moved ions that keep their phase. The largest gain was 0.09 J/m², or 8% of their mean surface energy.", "The records give the forms so found, but a film with no such start may have missed as much.", "With hydrogen on the faces, the levels depend on which of several nearly tied arrangements is lowest. In 33 of our first 94 watered films with several forms, those within 0.1 eV of each other differed by over 0.5 eV in the vacuum's step, and by up to 1.9 eV, or 30% of an ionisation energy.", "In PBEsol, Quantum ESPRESSO's energies for each area differ from VASP's by 1.1% on average, in 82 of our bare films.", "On average over the 306 of our bare Hf0.5Zr0.5O2 films that had both, one-shot HSE06 differs from self-consistent HSE06 by 0.2% in the energy for each area, +0.05 eV (+0.6%) in the ionisation energy and +0.13 eV (+2.4%) in the gap."], "doubts": ["It was cut through a plane of cations, which left at least one face grooved or stepped, with its outer plane only partly filled. Its layers here are equal groups of cations in order of their heights as cut, and one may span two planes.", "Some of these results are doubtful; see the notes after them."], "thickness_at_the_crystal's_density_nm": 1.43, "r²SCAN+rVV10_phase": "Of the 96 bonds that its middle has as cut, it has broken 0, and it has made 0 new. As vectors they lie 0.06 Å from the crystal's, and have 93% of the differences between their lengths. The coordination there is 6.6. So it keeps its phase. It is only metastable, as another film that was found lies 0.51 eV a cell (32 meV per cation) lower in r²SCAN+rVV10, at the same lattice. Of the 96 bonds that that one's middle has as cut, it has broken 10, and it has made 0 new. As vectors they lie 0.55 Å from the crystal's, and have 19% of the differences between their lengths. The coordination there is 6.5. So it has left its phase, as it was cut. Of the compound's crystals that we calculated, each turned and strained to fit, the nearest to its middle is polar orthorhombic (Pca2₁), with the atoms a root-mean-square 0.25 Å off, and the next is tetragonal (P4₂/nmc), at 0.30 Å. That is no close fit.", "energies": {"about": "The film's energy over that of its crystal and the gases, for the area of its two faces, so it's their mean. The cell takes up 6 HF, as free molecules at 0 K.", "surface_energy_J_per_m2": {"r²SCAN+rVV10": -0.85, "r²SCAN": -0.964, "PBEsol": -0.837, "LDA": -1.021, "one-shot HSE06": -0.855}, "the_compound's_usual_phase": "monoclinic (P2₁/c)", "the_film's_energy_over_that_phase's_crystal_and_the_gases_meV_per_cation": {"r²SCAN+rVV10": -151.3, "r²SCAN": -165.3, "PBEsol": -135.4, "LDA": -211.1, "one-shot HSE06": -121.8}, "its_own_crystal's_part_of_that_meV_per_cation": {"r²SCAN+rVV10": 94.5, "r²SCAN": 113.7, "PBEsol": 106.7, "LDA": 84.5, "one-shot HSE06": 125.5}, "coverage": "8.09 × (HF taken up) per nm²", "energy_of_the_change_from_the_bare_film_eV": {"for": "each (HF taken up)", "r²SCAN+rVV10": -2.123, "r²SCAN": -2.014, "PBEsol": -1.841, "LDA": -2.202, "one-shot HSE06": -1.851, "methods_agree_on_the_sign": "yes"}}, "r²SCAN+rVV10_stress": {"about": "The film's stress beyond its crystal's, as the mean of its two faces. It's positive where a face would shrink, and x is along the cell's first axis.", "surface_stress_N_per_m": {"xx": 0.72, "yy": -0.05, "xy": 0.01}}, "levels_eV": {"the_top's_vacuum_over_the_bottom's": {"r²SCAN+rVV10": 0.09, "r²SCAN": 0.09, "PBEsol": 0.08, "LDA": 0.08}, "about_the_edges": "Against the vacuum beside each face. The film's own edges are its last filled and first empty levels, wherever in the film they lie. The crystal's edges are those of the bulk, placed by the mean potential at the middle layers' cations, so they leave out surface states and confinement.", "the_film's_own_edges": {"r²SCAN+rVV10": {"top": {"ionisation_energy": 7.79, "electron_affinity": 2.95}, "bottom": {"ionisation_energy": 7.7, "electron_affinity": 2.86}, "gap": 4.84}, "one-shot HSE06": {"top": {"ionisation_energy": 8.53, "electron_affinity": 2.43}, "bottom": {"ionisation_energy": 8.44, "electron_affinity": 2.34}, "gap": 6.1}}, "the_crystal's_edges": {"r²SCAN+rVV10": {"top": {"ionisation_energy": 7.77, "electron_affinity": 2.96}, "bottom": {"ionisation_energy": 7.68, "electron_affinity": 2.87}, "gap": 4.81}, "one-shot HSE06": {"top": {"ionisation_energy": 8.47, "electron_affinity": 2.46}, "bottom": {"ionisation_energy": 8.39, "electron_affinity": 2.37}, "gap": 6.01}}, "change_in_the_crystal's_ionisation_energy_from_the_bare_film_as_the_faces'_mean": {"r²SCAN+rVV10": 0.5, "one-shot HSE06": 0.5, "methods_agree_on_the_sign": "yes"}}, "r²SCAN+rVV10_structure": {"about": "Coordinations are Hoppe's effective ones, with their weighted bond lengths. An anion's charge is Bader's, with its hydrogens'. A face's anions are those down to 1.2 Å under its outer layer of cations.", "space_group_within_0.05_A": "P1", "its_cut_leaves_two_like_faces": true, "the_crystal": {"coordination": 6.7, "bond_A": 2.15, "bader_charge_e": 2.68, "anions": ["8 O on 4 cations at 2.22 Å, -1.34 e"]}, "layers_of_cations_from_the_top": {"coordination": [6.8, 7.3, 6.4, 6.7, 6.8, 6.4, 7.3, 6.8], "bond_A": [2.122, 2.164, 2.141, 2.145, 2.16, 2.129, 2.176, 2.123], "bader_charge_e": [2.74, 2.7, 2.68, 2.67, 2.69, 2.66, 2.72, 2.74]}, "each_face's_anions_and_any_foreign_ones_inside": {"top": ["1 F on 1 cation at 1.93 Å, -0.72 e", "2 F on 2 cations at 2.17 Å, -0.77 e", "1 O on 3 cations at 2.08 Å, -1.27 e", "2 O on 4 cations at 2.20 Å, -1.34 e", "2 OH on 2 cations at 2.15 Å, -0.66 e", "1 OH on 3 cations at 2.33 Å, -0.68 e"], "bottom": ["1 F on 1 cation at 1.93 Å, -0.72 e", "2 F on 2 cations at 2.18 Å, -0.78 e", "1 O on 3 cations at 2.08 Å, -1.27 e", "2 O on 4 cations at 2.20 Å, -1.34 e", "2 OH on 2 cations at 2.16 Å, -0.67 e", "1 OH on 3 cations at 2.34 Å, -0.69 e"]}, "cell_A": [[5.181, 0.0, 0.0], [0.0, 7.16, 0.0], [0.0, 0.0, 31.9]], "fractional_positions": {"F": "0.4611 0.9956 0.7805; 0.3229 0.2565 0.7181; 0.3195 0.7413 0.7174; 0.3172 0.2380 0.2836; 0.3192 0.7597 0.2825; 0.4589 0.4945 0.2195", "H": "0.8887 0.2349 0.7542; 0.8935 0.7631 0.7536; 0.5791 0.5034 0.6970; 0.5794 0.0043 0.3033; 0.8959 0.2606 0.2472; 0.8915 0.7371 0.2465", "O": "0.8218 0.1973 0.7275; 0.8228 0.7993 0.7269; 0.6962 0.5027 0.6734; 0.2181 0.9994 0.6703; 0.7212 0.9975 0.6652; 0.1815 0.5007 0.6608; 0.7968 0.7333 0.6133; 0.7962 0.2659 0.6132; 0.2970 0.7562 0.6122; 0.2966 0.2446 0.6119; 0.1989 0.4991 0.5576; 0.7017 0.0014 0.5567; 0.6928 0.4991 0.5561; 0.1952 0.0017 0.5555; 0.7961 0.2504 0.5006; 0.2956 0.2489 0.5004; 0.2957 0.7520 0.5004; 0.7962 0.7499 0.5001; 0.1944 0.5016 0.4454; 0.6929 0.9990 0.4452; 0.7010 0.5015 0.4433; 0.1981 0.9991 0.4431; 0.2935 0.7418 0.3889; 0.2939 0.2590 0.3886; 0.7935 0.7643 0.3875; 0.7942 0.2351 0.3875; 0.1783 0.0005 0.3404; 0.7180 0.4976 0.3355; 0.2157 0.4997 0.3305; 0.6969 0.0032 0.3269; 0.8239 0.2987 0.2736; 0.8216 0.6991 0.2731", "Hf": "0.5078 0.9986 0.7205; 0.0063 0.7503 0.6686; 0.4934 0.5006 0.6135; 0.9954 0.2522 0.5567; 0.4959 0.0004 0.5006; 0.9943 0.7518 0.4439; 0.4977 0.5005 0.3888; 0.0039 0.2501 0.3322", "Zr": "0.0078 0.2516 0.6688; 0.4990 0.0005 0.6117; 0.9964 0.7485 0.5565; 0.4960 0.5004 0.5002; 0.9953 0.2490 0.4441; 0.4906 0.0006 0.3876; 0.0051 0.7517 0.3320; 0.5038 0.4989 0.2797"}}, "notes_on_the_results": {"doubts": ["Any faces with which it leaves its phase are passed over, so its faces needn't be those that it has at other thicknesses.", "It lies on another cut of the crystal than the one that breaks the fewest bonds, on which it ended higher or left its phase. Like films may lie on either cut, and a difference between them can be mainly due to that.", "The bare film that its change counts from lies on another cut of the crystal, so that change includes rearranging the film from one cut to the other.", "The bare film that its change counts from is only metastable, 0.30 J/m² over one that has left the phase, in r²SCAN+rVV10.", "No barrier towards the lower film was calculated, so this one may only rest on a shoulder on the way there."]}, "run_times": ["a crystal's r²SCAN+rVV10 relaxation in VASP, with steps from PET-MAD, 6 runs (12 to 24 atoms): 246 to 776 s each on 16 vCPUs (AMD EPYC, Intel Xeon).", "a search of the faces with the learned potential PET-MAD, 6 runs (48 to 60 atoms): 225 to 813 s each on 16 vCPUs (AMD EPYC).", "a film's r²SCAN+rVV10 relaxation in VASP, with steps from PET-MAD, 17 runs (48 to 60 atoms): 523 to 2,161 s each on 16 vCPUs (AMD EPYC, Intel Xeon).", "relaxations with the learned potential PET-MAD, 7 runs (48 to 60 atoms): 48 to 161 s each on 8 vCPUs (AMD EPYC, Intel Xeon).", "a film's single points in VASP, in r²SCAN+rVV10, r²SCAN, PBEsol and the LDA, with Bader's charges by critic2, 2 runs (48 to 60 atoms): 648 to 809 s each on 16 vCPUs (AMD EPYC, Intel Xeon).", "a film's one-shot HSE06 single point in VASP, after one in r²SCAN+rVV10, 2 runs (48 to 60 atoms): 612 to 1,200 s each on 16 vCPUs (AMD EPYC).", "a crystal's single points in VASP, in r²SCAN+rVV10, r²SCAN, PBEsol and the LDA, with Bader's charges by critic2 (12 atoms): 167 s on 8 vCPUs (AMD EPYC).", "a crystal's one-shot HSE06 single point in VASP, after one in r²SCAN+rVV10, 3 runs (12 atoms): 121 to 210 s each on 8 vCPUs (AMD EPYC, Intel Xeon).", "a crystal's single points in VASP, in r²SCAN+rVV10, r²SCAN, PBEsol and the LDA, with Bader's charges by critic2, 2 runs (12 atoms): 173 to 322 s each on 16 vCPUs (AMD EPYC).", "a film's HSE06 single point in VASP, after one in r²SCAN+rVV10 (48 atoms): 4,348 s on 32 vCPUs (AMD EPYC).", "a crystal's HSE06 single point in VASP, after one in r²SCAN+rVV10 (12 atoms): 1,375 s on 32 vCPUs (AMD EPYC).", "a molecule's r²SCAN+rVV10 relaxation in VASP, and its single points in the other functionals (2 atoms): 496 s on 16 vCPUs (AMD EPYC)."]}